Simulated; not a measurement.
{"formula": "Ti3NbGa2", "space_group": "P4/mmm", "property": "relaxed structure and formation energy", "method": {"name": "r²SCAN", "program": "dft", "known_error": "On alloys and other crystals with few anions or none in our tests, it missed measured formation enthalpies by 0.05 eV per atom and volumes by 1.5% on average. Its competing phases and elements may have used any of our builds. Put on one zero, their energies agreed within 0.13 meV per atom in nine of ten, but about one magnetic run in fifty ended in another state."}, "notes": ["A learned potential took the relaxation's first steps, and DFT finished it. No distortion of lower symmetry was looked for, except any that an order of spins or orbitals brings, so the crystal may be unstable against one.", "The hull is built from a list of measured and predicted phases of these elements, in the same method. Most of those were relaxed by a learned potential and then loosely by DFT, which in a few left the potential's cell as it was.", "In our tests the cohesive energies of 22 transition metals missed by 0.4 eV per atom on average, and a compound carries its elements' errors in proportion.", "The states at the Fermi level are averaged over about 0.1 eV.", "A label such as Ti1 counts that element's sites, in the structure's order.", "The formation energy is relative to ω-Ti (lower in r²SCAN than its usual form), bcc Nb and α-Ga.", "r²SCAN can give a metal moments that are too large, or that the real one lacks, and can choose the wrong order."], "values": {"formation_energy_eV_per_atom": -0.357, "energy_above_hull_meV_per_atom": 111, "cohesive_energy_eV_per_atom": 4.72, "band_gap_eV": 0.0, "states_at_fermi_level_per_eV_per_atom": 0.74, "unenhanced_sommerfeld_coefficient_mJ_per_K2_per_mol_of_atoms": 1.75, "density_g_per_cm3": 6.37, "volume_Å3_per_atom": 16.33, "magnetic_order": "ferromagnetic", "kind_of_order_is_decided_in_this_method": true, "net_moment_μB_per_formula_unit": 0.76, "dimensions_of_bonding": 3, "is_polar": false, "nearest_neighbours_Å": {"Ti–Ga": 2.73, "Ti–Nb": 2.8}, "neighbours": {"Ti1": "8 Ga at 2.79 Å and 6 Ti (2 at 2.98 and 4 at 3.29 Å)", "Ti2": "4 Ga at 2.73 Å, 4 Nb at 2.80 Å and 6 Ti (1 at 2.98, 1 at 3.11 and 4 at 3.29 Å)", "Nb": "8 Ti at 2.80 Å, 2 Ga at 2.99 Å and 4 Nb at 3.29 Å", "Ga": "8 Ti (4 at 2.73 and 4 at 2.79 Å), 1 Nb at 2.99 Å and 1 Ga at 3.10 Å"}, "lowest_mixture_of_other_formulas": [{"formula": "Ti2Ga", "space_group": "P6_3/mmc", "share_of_atoms": 0.5, "formation_energy_eV_per_atom": -0.46, "structure_is_from": "the Materials Project"}, {"formula": "TiNbGa", "space_group": "P6_3/mmc", "share_of_atoms": 0.5, "formation_energy_eV_per_atom": -0.471, "structure_is_from": "Alexandria"}], "energy_above_that_mixture_meV_per_atom": 108}, "structure": {"cell": {"a": 3.286, "c": 9.07}, "sites": [["Ti", "1a", 0, 0, 0], ["Ti", "2g", 0, 0, 0.3285], ["Nb", "1d", 0.5, 0.5, 0.5], ["Ga", "2h", 0.5, 0.5, 0.1706]], "relaxed_in": "r²SCAN", "before_relaxation": {"source": "a calculated one from the Alexandria database", "space_group": "P4/mmm", "cell": {"a": 3.287, "c": 9.167}, "sites": [["Ti", "1a", 0, 0, 0], ["Ti", "2g", 0, 0, 0.3305], ["Nb", "1d", 0.5, 0.5, 0.5], ["Ga", "2h", 0.5, 0.5, 0.1711]]}}, "notes_on_the_results": {"notes": ["The crystal lies 111 meV per atom above another structure of this formula, one built by analogy with a form of Ti₃NbAl₂, in space group P-3m1. That structure has a formation energy of −0.468 eV per atom and 16.1 Å³ per atom, and is listed with 6 atoms in its primitive cell. On its own mesh of k-points, that structure's gap is zero in r²SCAN."]}, "run_times": {"relaxation_and_ground_state": ["The learned potential PET-MAD, first guess at the structure, which DFT may not use (6 atoms): 10 s on 4 vCPUs (Intel Xeon).", "r²SCAN single point, 13 runs: from 7 s (6 atoms, 100 k-points, spin-polarised) to 44 s (12 atoms, 192 k-points, spin-polarised, light settings) on 4 vCPUs (Intel Xeon), summing to 4.2 min.", "r²SCAN single point, 4 runs (spin-polarised): from 27 s (12 atoms, 512 k-points) to 97 s (24 atoms, 256 k-points) on 16 vCPUs (Intel Xeon), summing to 4.1 min.", "r²SCAN relaxation, 5 runs (spin-polarised): from 7 s (6 atoms, 968 k-points, 4 steps) to 1.9 min (24 atoms, 256 k-points, 5 steps) on 16 vCPUs, summing to 2.7 min.", "r²SCAN single point with band energies (6 atoms, 1,024 k-points, bands at 205 k-points, spin-polarised): 13 s on 16 vCPUs (AMD EPYC).", "Together these used 2.2 vCPU-hours."]}}